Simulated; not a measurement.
{"formula": "La7Rh3", "space_group": "P6_3mc", "property": "optical response and colour of a metal", "method": {"name": "r²SCAN", "program": "dft", "known_error": "In our tests on 21 metals, its reflectance near 633 nm missed the measured one by 4 percentage points in the median, but by 19 to 28 in copper, TiN and AuAl₂, and in an earlier test by 38 in VN."}, "notes": ["The spectrum is that of independent particles, without local fields or spin–orbit coupling. The free electrons' damping isn't calculated, but taken as 0.1 eV. The transitions between bands are smeared by 0.1 eV, and their lifetimes, which would smooth peaks and dips, are left out.", "A reflectance is a flat surface's at normal incidence, and the colour is that of its mirror reflection in daylight. They and ε are means over polarisations. The film is free-standing and has that mean ε, and the sunlight is AM1.5G. The sphere is far smaller than the wavelength, and a value for a range is a mean over photon energy.", "r²SCAN misplaces the f levels of La, so the transitions from or to them are unreliable.", "The lowest plasmon is taken as the first energy at which ε₁ rises through zero with an ε₂ under 2, or under 5 if that zero is sharp. The strongest peak of energy loss can lie far higher. Over 8 eV ε₁ often grazes zero, so the plasmon can be many eV wide, and another zero could have counted. Its energy hasn't been tested against measurement."], "values": {"unscreened_plasma_energy_of_free_electrons_eV": 1.95, "least_unscreened_plasma_energy_over_polarisations_eV": 1.83, "polarisation_of_plasmon_and_onset": "along c", "lowest_plasmon_eV": 10.34, "interband_onset_eV": null, "reflectance_percent": {"450 nm": 52, "550 nm": 58, "633 nm": 61, "650 nm": 61}, "permittivity_at_633_nm": {"ε1": -6.8, "ε2": 20}, "interband_ε2": {"0.5 eV": 105, "0.75 eV": 61, "1 eV": 47, "1.25 eV": 35, "1.5 eV": 28, "2 eV": 19, "3 eV": 12, "5 eV": 7.1}, "plasmonic_quality_−ε1/ε2_at_633_nm": 0.34, "colour_CIELAB": {"L*": 81, "a*": 0, "b*": 6, "C*": 6}, "sunlight_absorbed_by_an_opaque_piece_percent": 38, "daylight_through_a_10_nm_film_percent": 25, "width_of_hyperbolic_range_eV": 0.0, "absorption_of_a_small_sphere_in_water_um2_per_um3": {"400 to 700 nm": 18, "700 to 1350 nm": 4.7}, "mean_interband_ε2_from_800_to_2500_nm": 49}, "structure": {"cell": {"a": 10.098, "c": 6.659}, "sites": [["La", "2b", "1/3", "2/3", 0], ["La", "6c", 0.1243, 0.8757, 0.245], ["La", "6c", 0.4628, 0.5372, 0.5427], ["Rh", "6c", 0.1871, 0.8129, 0.7744]], "relaxed_in": "r²SCAN", "starting_structure": "a calculated one from the Materials Project"}, "ground_state": {"method": "r²SCAN", "program": "dft", "energy_above_hull_meV_per_atom": 0, "magnetic_order": "none"}, "notes_on_the_results": {"notes": ["The free electrons' plasma energy is 1.95 eV (1.8 across c and 2.2 along c). The plasmon is given for light polarised along c, where the crystal conducts best. With the transitions between bands, the lowest plasmon lies at 10.34 eV, where that polarisation's ε₁ rises through zero and ε₂, with the free electrons' part, is 0.87.", "For light polarised along c, the ε₂ of the transitions between bands is already over 1 at 0.3 eV, the lowest energy that is looked at, so no onset is given. A clear window, in which it stays under 1 just above the plasmon, is looked for only where the plasmon lies under 5 eV.", "At 633 nm, depending on the polarisation, it reflects 63% across c and 55% along c, a contrast of 8 points.", "The absorption of a small sphere of it in water has no strong, clear peak between 0.5 and 5 eV, but rises to 75 μm² per μm³ by 5 eV. The sphere's plasmon needs ε₁ near −3.5 and a small ε₂."]}, "run_times": {"this_property": ["r²SCAN single point with independent-particle optics (20 atoms, 175 k-points, 357 empty bands): 96 min on 16 vCPUs (AMD EPYC)."]}}